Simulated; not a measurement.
{"formula": "In2AlSe4", "space_group": "I-42m", "property": "plasma frequency and Fermi velocity", "method": {"name": "r²SCAN+rVV10", "program": "The DFT code and BoltzTraP2 26.3.1", "known_error": "In our tests on 28 metals, its plasma frequencies missed the measured ones by 13% in the median and were mostly too high, most of all in the magnets Fe and FeSn, at 1.7 and 2.6 times the measured."}, "notes": ["BoltzTraP2 interpolated the bands from 102 irreducible k-points. The sums over the Fermi surface are at 300 K, without spin–orbit coupling. The plasma frequency is Drude's, unscreened. All electrons are taken to have one mean free path λ, which isn't calculated. Correlations that make electrons heavier are left out."], "structure": {"cell": {"a": 6.5, "c": 9.393}, "sites": [["In", "4d", 0, 0.5, 0.25], ["Al", "2a", 0, 0, 0], ["Se", "8i", 0.2387, 0.2387, 0.1025]], "relaxed_in": "r²SCAN+rVV10", "starting_structure": "a calculated one from the Alexandria database"}, "values": {"plasma_frequency_eV": 3.04, "rms_fermi_velocity_1e5_m_per_s": 5.44, "resistivity_times_mean_free_path_1e-16_ohm_m2": 31.3, "lowest_plasma_frequency_eV": 1.96, "highest_plasma_frequency_eV": 3.46, "resistivity_times_mean_free_path_along_best_axis_1e-16_ohm_m2": 26.1, "resistivity_times_mean_free_path_along_worst_axis_1e-16_ohm_m2": 52.2}, "ground_state": {"method": "r²SCAN+rVV10", "program": "dft", "energy_above_hull_meV_per_atom": 101, "magnetic_order": "none"}, "notes_on_the_results": {"notes": ["The plasma frequency is 3.46 eV in the ab plane and 1.96 along c, with a root mean square of 3.04. On their own k-mesh, these sums have 0.34 states per eV and atom at the Fermi level.", "The resistivity times λ is 26.1 × 10⁻¹⁶ Ω m² in the ab plane and 52.2 along c, with a harmonic mean of 31.3."]}, "run_times": {"this_property": ["r²SCAN+rVV10 single point with band energies (7 atoms, 6×6×6 k-mesh, bands at 40 k-points): 10 s on 4 vCPUs (AMD EPYC).", "r²SCAN+rVV10 single point with band energies, 2 runs (7 atoms, 6×6×6 k-mesh): 9 s (bands at 102 k-points) and 25 s (bands at 320 k-points) on 16 vCPUs (Intel Xeon).", "BoltzTraP2, band interpolation and Boltzmann transport, 2 runs (7 atoms, 2 bands): 3 s (40 irreducible k-points) and 3 s (102 irreducible k-points) on 4 vCPUs (Intel Xeon).", "Together these used 10 vCPU-minutes."]}}